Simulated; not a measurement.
{"formula": "Ga2O3", "space_group": "C2/m", "property": "the elastic constants, and the bulk, shear and Young's moduli", "method": {"name": "small strains, starting from the crystal as relaxed in optB88-vdW", "program": "VASP 6.6.1", "run_in": "optB88-vdW", "as_run": ["VASP strained the relaxed crystal, in optB88-vdW."], "in_general": "The cell is strained slightly along each independent direction, its atoms are relaxed, and the elastic constants are read from the stresses, in the ground state's own method and magnetic order. The moduli are Hill's means for a dense polycrystal at 0 K. They say how a perfect crystal gives at first, and nothing of when it yields or breaks. Our DFT code, VASP or ABINIT gives the forces and stresses, and our own scripts fit the constants to them. Outside our DFT code they also relax the atoms, and they correct VASP's stress for its cutoff."}, "notes": ["VASP strained the relaxed crystal, in optB88-vdW."], "values": {"bulk_modulus_in_GPa": 161, "shear_modulus_in_GPa": 71, "Young's_modulus_in_GPa": 185}, "structure": {"cell": {"a": 12.386, "b": 3.077, "c": 5.864, "beta": 103.73}, "sites": [["Ga", "4i", 0.0905, 0, 0.2948], ["Ga", "4i", 0.3413, 0, 0.1864], ["O", "4i", 0.1653, 0, 0.609], ["O", "4i", 0.1733, 0, 0.0628], ["O", "4i", 0.4962, 0, 0.7558]], "relaxed_in": "optB88-vdW", "starting_structure": "a measured one from the Crystallography Open Database"}, "notes_on_the_results": {"notes": ["Elastic constants in GPa (atoms relaxed under strains of about 1%, x along a and y in the plane of a and b): C₁₁ = 216, C₁₂ = 112, C₁₃ = 121, C₂₂ = 319, C₂₃ = 71.3, C₃₃ = 313, C₄₄ = 48.0, C₅₅ = 64.8, C₆₆ = 89.9, C₁₅ = −18.0, C₂₅ = 12.0, C₃₅ = 7.9, C₄₆ = 17.5.", "A polycrystal, by Hill's mean: bulk modulus 161 GPa, shear modulus 70.6 GPa, Young's modulus 185 GPa, Poisson's ratio 0.31."]}, "run_times": {"this_calculation": ["The learned potential PET-OMat, finite-difference Hessian to precondition DFT's relaxation, 9 runs (10 atoms): 7 to 10 s each on 4 vCPUs, summing to 76 s.", "VASP, optB88-vdW relaxation in a fixed cell for the elastic constants, 9 runs (10 atoms, 160 k-points): from 76 s (2 steps) to 4.2 min (3 steps) on 16 vCPUs, summing to 26 min.", "Together these used 7.1 vCPU-hours."]}}